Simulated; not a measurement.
{"formula": "Ti10NiSnSb4", "space_group": "I422", "property": "orbital make-up of the electronic states", "method": {"name": "r²SCAN, with Löwdin's projections of the states", "program": "our DFT code", "known_error": "In our tests on 61 crystals, our DFT code and VASP agreed within 0.05 eV on a centre and 1 point on a share nine times in ten, but another choice of orbitals often changes a share by 10 to 60% of itself, and typically moves a centre by 0.1 eV, or by 0.3 for an early metal's d and 0.7 for a metal's p."}, "notes": ["Our DFT code projects the states on free atoms' orbitals, made orthogonal by Löwdin's method, and our own script averages over energy, so counts and shares are approximate.", "A shell's centre is the mean energy of the middle 80% of its filled states, over all its element's atoms, and its marks are the means around their 10% and 90% points. Its count includes its share of the bonds, so a formally empty shell has one too.", "Energies are from the Fermi level, and states are counted down to −12 eV, or −17 for Ti 3d, Sn 5s, Sn 5p, Sb 5s and Sb 5p. A shell may have gaps between its marks, so its centre is a mean and needn't be a level. Weight in a distant band can pull a mark far out, and the centre too.", "Densities of states are of both spins, and are converged to about 5%, except beside narrow peaks and in dips. Those at the Fermi level are averaged over about 0.1 eV, so beside a steep edge they take in its tail.", "The rest of the states lies in shells that aren't named, such as most elements' outer s, or in no orbital, as between the atoms. Most metals' empty p shells aren't projected on, so their neighbours' counts and shares take in part of that weight.", "These states are calculated without spin–orbit coupling, which would split Sb 5p and Sn 5p."], "structure": {"cell": {"a": 10.458, "c": 5.212}, "sites": [["Ti", "4c", 0, 0.5, 0], ["Ti", "16k", 0.0759, 0.2199, 0.2399], ["Ni", "2a", 0, 0, 0], ["Sn", "2b", 0, 0, 0.5], ["Sb", "8j", 0.1635, 0.6635, 0.25]], "relaxed_in": "r²SCAN", "starting_structure": "a calculated one, made by putting other elements into a structure from the Materials Project or the Crystallography Open Database and relaxing it with the learned potential PET-OMat"}, "values": {"filled_shells": {"Ti 3d": {"electrons_per_atom": 3.0, "centre_eV": -1.39, "lower_mark_eV": -4.3, "upper_mark_eV": -0.2}, "Ni 3d": {"electrons_per_atom": 8.8, "centre_eV": -2.04, "lower_mark_eV": -2.9, "upper_mark_eV": -0.8}, "Sn 5s": {"electrons_per_atom": 1.4, "centre_eV": -8.4, "lower_mark_eV": -8.9, "upper_mark_eV": -5.0}, "Sn 5p": {"electrons_per_atom": 3.3, "centre_eV": -3.21, "lower_mark_eV": -5.3, "upper_mark_eV": -1.4}, "Sb 5s": {"electrons_per_atom": 1.5, "centre_eV": -10.44, "lower_mark_eV": -11.3, "upper_mark_eV": -8.0}, "Sb 5p": {"electrons_per_atom": 3.8, "centre_eV": -3.82, "lower_mark_eV": -5.5, "upper_mark_eV": -2.1}}, "states_at_the_fermi_level_per_eV_per_atom": 0.72, "mean_states_per_eV_per_atom_in_ranges_from_the_fermi_level": {"−1.5 to 0 eV": 1.0, "−0.3 to 0 eV": 1.02, "0 to 0.3 eV": 0.67, "0 to 1.5 eV": 0.9}, "shares_at_the_fermi_level_percent": {"Ti 3d": 84, "Ni 3d": 6, "Sb 5p": 2, "Sn 5p": 1, "the rest": 7}, "states_at_the_fermi_level_per_eV_per_atom_of_its_element": {"Ti 3d": 0.97, "Ni 3d": 0.67, "Sn 5s": 0.011, "Sn 5p": 0.14, "Sb 5s": 0.005, "Sb 5p": 0.049}}, "ground_state": {"method": "r²SCAN", "program": "our DFT code", "energy_above_hull_meV_per_atom": 7, "magnetic_order": "none"}, "notes_on_the_results": {"notes": ["Within 1.5 eV of the Fermi level the density of states, per eV and atom and averaged over about 0.1 eV, is highest (1.57) at −0.70 eV. It stays above half of that from −1.18 to −0.08 eV. Within 1.5 eV of the Fermi level it is lowest (0.15) at the lower end of that range."]}, "run_times": {"this_property": ["Our DFT code, r²SCAN single point with density of states (16 atoms, 8×8×8 k-mesh, 14×14×14 k-mesh for the density of states): 2.0 min on 16 vCPUs (AMD EPYC)."]}}